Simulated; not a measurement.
{"formula": "K5SiP3", "space_group": "Pnma", "property": "relaxed structure and formation energy", "method": {"name": "r²SCAN+rVV10", "program": "dft"}, "notes": ["A learned potential took the relaxation's first steps, and DFT finished it. No distortion of lower symmetry was looked for, except any that an order of spins or orbitals brings, so the crystal may be unstable against one.", "The hull is built from a list of measured and predicted phases of these elements, in the same method. Most of those were relaxed by a learned potential and then loosely by DFT, which in a few left the potential's cell as it was.", "A label such as K1 counts that element's sites, in the structure's order.", "The formation energy is relative to bcc K, diamond Si and black P (measured enthalpies usually start from red P or else from white P, which lies higher).", "Our list of phases has no other structure of this formula, so none was compared."], "caution": "Some of these results are doubtful; see the notes after them.", "values": {"formation_energy_eV_per_atom": -0.555, "energy_above_hull_meV_per_atom": 0, "cohesive_energy_eV_per_atom": 2.78, "band_gap_eV": 0.82, "gap_is_direct": false, "least_direct_gap_eV": 1.09, "density_g_per_cm3": 1.98, "volume_Å3_per_atom": 29.5, "magnetic_order": "none", "dimensions_of_bonding": 3, "is_polar": false, "nearest_neighbours_Å": {"Si–P": 2.18, "K–P": 3.24}, "neighbours": {"K1": "5 P (2 at 3.46, 1 at 3.49 and 2 at 3.74 Å) and 2 K at 3.68 Å", "K2": "5 P (1 at 3.29, 2 at 3.37 and 2 at 3.39 Å) [distorted KP₅ square pyramid]", "K3": "4 P (1 at 3.27, 2 at 3.29 and 1 at 3.32 Å) [KP₄ tetrahedron, angles 91 to 119°]", "K4": "5 P (1 at 3.24, 2 at 3.25 and 2 at 3.53 Å), 2 Si at 3.37 Å and 2 K at 3.52 Å", "K5": "5 P (1 at 3.37 and 4 at 3.42 Å) [distorted KP₅ square pyramid]", "Si": "3 P (1 at 2.18, 1 at 2.19 and 1 at 2.20 Å) [SiP₃ trigonal plane]", "P1, P2 and P3": "1 Si at 2.18 to 2.20 Å and 8 K at 3.24 to 3.74 Å"}, "lowest_mixture_of_other_formulas": [{"formula": "K2SiP2", "space_group": "Ibam", "share_of_atoms": 0.556, "formation_energy_eV_per_atom": -0.614, "structure_is_from": "the Materials Project"}, {"formula": "K3P", "space_group": "P6_3/mmc", "share_of_atoms": 0.444, "formation_energy_eV_per_atom": -0.36, "structure_is_from": "the Materials Project"}], "energy_above_that_mixture_meV_per_atom": -54}, "structure": {"cell": {"a": 14.647, "b": 5.131, "c": 14.133}, "sites": [["K", "4c", 0.0264, 0.25, 0.1273], ["K", "4c", 0.0686, 0.25, 0.4226], ["K", "4c", 0.0866, 0.25, 0.6774], ["K", "4c", 0.2723, 0.25, 0.2661], ["K", "4c", 0.3092, 0.25, 0.551], ["Si", "4c", 0.2789, 0.25, 0.9113], ["P", "4c", 0.1293, 0.25, 0.9043], ["P", "4c", 0.3454, 0.25, 0.0494], ["P", "4c", 0.3635, 0.25, 0.7828]], "relaxed_in": "r²SCAN+rVV10", "before_relaxation": {"source": "a guess, made by putting other elements into another crystal's structure, and relaxing or resizing it with learned potentials", "space_group": "Pnma", "cell": {"a": 15.134, "b": 5.186, "c": 14.078}, "sites": [["K", "4c", 0.0197, 0.25, 0.1187], ["K", "4c", 0.0664, 0.25, 0.4233], ["K", "4c", 0.0808, 0.25, 0.6838], ["K", "4c", 0.2677, 0.25, 0.2664], ["K", "4c", 0.299, 0.25, 0.5582], ["Si", "4c", 0.2835, 0.25, 0.9148], ["P", "4c", 0.1381, 0.25, 0.9095], ["P", "4c", 0.3498, 0.25, 0.0524], ["P", "4c", 0.3644, 0.25, 0.7855]]}}, "notes_on_the_results": {"notes": ["The relaxed crystal is itself among the listed phases, one built by analogy with a form of K₂Na₃SiP₃.", "No moments survive from a start with parallel spins.", "The band gap is indirect, from Γ to the zone-boundary point k = (0, 0.5, 0). The least direct gap lies at a point near k = (0, 0.44, 0). Here k is in the reciprocal axes of the conventional cell.", "At its size, the gap in r²SCAN+rVV10 is typically 20 to 40% too narrow, by our tests, and can be under half the real one."], "on_the_method": {"known_error": "On compounds with a large volume per atom in our tests, it missed measured formation enthalpies by 0.06 eV per atom and volumes by 1.7% on average. Its competing phases and elements may have used any of our builds. Put on one zero, their energies agreed within 0.13 meV per atom in nine of ten, but about one magnetic run in fifty ended in another state."}}, "run_times": {"relaxation_and_ground_state": ["The learned potential PET-MAD, first guess at the structure, which DFT may not use (36 atoms): 13 s on 4 vCPUs (AMD EPYC).", "r²SCAN+rVV10 single point, 2 runs (36 atoms): 32 s (12 k-points, spin-polarised) and 33 s (40 k-points) on 16 vCPUs (Intel Xeon).", "r²SCAN+rVV10 relaxation (36 atoms, 20 k-points, 6 steps): 30 s on 16 vCPUs (Intel Xeon).", "r²SCAN+rVV10 single point with band energies, 3 runs (36 atoms, 24 k-points): from 21 s (bands at 8 k-points) to 72 s (bands at 59 k-points) on 16 vCPUs (Intel Xeon), summing to 2.1 min.", "Together these used 60 vCPU-minutes."]}}